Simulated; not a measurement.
{"formula": "RhSbS3", "space_group": "P2_1/m", "property": "band gap", "method": {"name": "HSE06, without phonons or spin–orbit coupling, but for the values that name the coupling", "program": "dft", "known_error": "In our tests on 13 compounds of Ru, Rh or Os without moments, to which it gave under 2.3 eV, HSE06's gap was always wider than the measured one, by 0.35 eV on average."}, "notes": ["HSE06's band edges were sought on its k-mesh, at points where the ground state's bands lie at or near their edges, and where its own levels pointed to a narrower gap. So a place that symmetry doesn't fix is usually taken from those bands, and is only rough.", "The change that spin–orbit coupling makes to the gap is from HSE06 made self-consistent with it.", "Coordinates of k are in the reciprocal axes of the conventional cell."], "values": {"band_gap_eV": 0.64, "gap_type": "indirect", "valence_top_at": "zone-boundary point k = (0, 0, 0.5)", "conduction_bottom_at": "near k = (0, 0.29, 0.5)", "least_direct_gap_eV": 1.08, "least_direct_gap_at": "near k = (0.11, 0, −0.49)", "band_gap_with_spin_orbit_eV": 0.64, "least_direct_gap_with_spin_orbit_eV": 1.07}, "structure": {"cell": {"a": 6.323, "b": 3.637, "c": 8.96, "beta": 90.41}, "sites": [["Rh", "2e", 0.0804, 0.25, 0.3339], ["Sb", "2e", 0.4143, 0.25, 0.6999], ["S", "2e", 0.0632, 0.25, 0.8185], ["S", "2e", 0.3911, 0.25, 0.1613], ["S", "2e", 0.8066, 0.25, 0.5119]], "relaxed_in": "r²SCAN+rVV10", "starting_structure": "a calculated one from the Alexandria database"}, "ground_state": {"method": "r²SCAN+rVV10", "program": "dft", "energy_above_hull_meV_per_atom": 100, "band_gap_eV": 0.08, "band_gap_with_spin_orbit_eV": 0.08, "magnetic_order": "none"}, "notes_on_the_results": {"notes": ["The remaining notes are on the crystal's structure and ground state.", "Another structure of this formula, one from Alexandria in space group Pnma, lies 96 meV per atom below the crystal."]}, "run_times": {"this_property": ["HSE06 single point with band energies, 2 runs (10 atoms): 13 s (30 k-points, bands at 3 k-points) and 24 s (72 k-points, bands at 11 k-points) on 16 vCPUs (AMD EPYC).", "HSE06 single point (10 atoms, 72 k-points): 17 s on 16 vCPUs (AMD EPYC).", "HSE06+SOC single point with band energies (10 atoms, 30 k-points, bands at 3 k-points): 81 s on 16 vCPUs (AMD EPYC).", "Together these used 36 vCPU-minutes."]}}